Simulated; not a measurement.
{"material": "amorphous As₃₃Ge₃₂Se₃₅", "nominal_atomic_percent": {"As": 33.0, "Ge": 32.0, "Se": 35.0}, "how_its_cells_were_made": "A learned potential (a NEP) cooled 6 melts of about 100 atoms (starting temperature 1200 K) at 0.7 K/ps, under 0.3 GPa, and another, PET-MAD, annealed them. VASP, in r²SCAN+rVV10 without spin, then relaxed each glass's atoms and volume at 0 K. The melts were cooled under a load, which was chosen to bring six trial glasses near their measured densities. So fast a quench leaves more disorder than a real glass has, and the composition may really crystallise or unmix.", "cell": "Number 4 of 6. One cell's values scatter about the glass's.", "atoms_in_the_cell": {"As": 34, "Ge": 33, "Se": 36}, "structure": {"method": "A learned potential's quench, last relaxed in r²SCAN+rVV10 by our DFT code.", "cubic_cell_side_angstrom": 13.995, "positions_angstrom": {"As": [[12.31, 10.81, 13.99], [4.57, 3.51, 13.68], [13.98, 0.47, 0.57], [2.92, 12.29, 10.54], [7.49, 13.61, 5.93], [9.63, 12.33, 2.93], [5.66, 9.55, 9.55], [9.9, 10.26, 5.78], [9.07, 9.97, 3.47], [10.78, 5.35, 0.89], [1.01, 9.01, 10.33], [10.67, 0.27, 13.5], [5.08, 11.25, 11.28], [2.29, 5.48, 1.99], [5.34, 0.85, 5.55], [5.0, 10.25, 0.93], [2.55, 6.7, 8.19], [8.46, 1.53, 7.22], [6.48, 12.18, 0.16], [4.68, 1.95, 9.65], [8.16, 9.71, 9.86], [3.14, 13.53, 2.37], [1.62, 2.4, 0.22], [8.41, 10.82, 13.41], [6.79, 2.84, 5.99], [13.2, 12.06, 12.06], [8.17, 6.59, 12.03], [3.71, 1.18, 13.65], [5.62, 10.68, 7.31], [1.71, 12.73, 0.55], [3.67, 9.88, 12.87], [6.81, 12.67, 8.11], [6.26, 2.79, 12.11], [1.56, 9.02, 7.95]], "Ge": [[4.08, 7.42, 12.64], [7.95, 9.84, 7.36], [6.66, 8.28, 1.39], [10.22, 12.09, 0.55], [3.23, 0.68, 11.23], [6.73, 4.96, 11.04], [12.87, 11.81, 3.8], [13.89, 1.53, 7.19], [3.79, 6.44, 3.86], [3.68, 11.06, 3.06], [11.13, 8.59, 2.78], [8.8, 11.81, 11.14], [11.02, 13.0, 11.45], [4.87, 0.17, 7.92], [0.73, 8.06, 3.54], [12.48, 13.54, 7.96], [7.67, 2.58, 3.66], [10.43, 1.66, 5.81], [12.9, 10.26, 10.44], [1.4, 13.87, 4.09], [9.37, 4.7, 12.96], [8.16, 0.35, 13.32], [6.92, 5.66, 4.78], [0.95, 2.72, 9.11], [7.21, 12.75, 2.45], [10.0, 7.84, 6.08], [12.73, 3.32, 12.1], [3.02, 4.17, 11.8], [9.45, 5.89, 9.8], [12.37, 8.3, 13.2], [0.15, 11.16, 1.68], [1.14, 6.57, 10.3], [13.7, 7.77, 6.9]], "Se": [[12.89, 5.04, 13.87], [7.68, 13.92, 10.94], [11.31, 0.65, 9.71], [10.47, 3.71, 11.12], [7.92, 7.43, 7.22], [2.66, 8.32, 4.86], [6.39, 1.03, 2.38], [11.13, 13.38, 5.99], [11.1, 8.9, 11.13], [5.91, 11.55, 4.06], [10.02, 2.18, 3.53], [13.29, 0.41, 2.91], [7.19, 4.59, 2.54], [2.45, 3.08, 2.4], [5.22, 6.46, 0.44], [2.93, 12.75, 8.21], [10.23, 7.72, 0.43], [7.99, 2.87, 13.83], [4.55, 4.88, 5.41], [3.14, 3.33, 8.4], [0.8, 11.98, 5.35], [1.75, 1.63, 5.66], [0.9, 1.05, 10.79], [10.16, 6.65, 4.05], [0.23, 5.79, 3.21], [7.58, 4.42, 8.96], [13.6, 4.66, 9.98], [11.58, 7.31, 7.84], [1.14, 8.98, 1.4], [12.17, 3.09, 6.6], [0.9, 5.69, 6.76], [1.84, 6.31, 12.67], [4.57, 6.02, 10.67], [5.83, 7.77, 3.73], [12.65, 11.14, 8.2], [13.01, 8.99, 4.88]]}}, "density": {"method": "The volume that VASP's r²SCAN+rVV10 gave after the learned potential's quench.", "known_error": "It was about 4% under the measured density in 32 chalcogenide glasses and films.", "g_per_cm3": 4.72}, "thermal_conductivity": {"method": "Calculated by the harmonic theory of Allen and Feldman, in r²SCAN+rVV10 without spin, by our plane-wave PAW DFT code. That relaxed the cell's atoms again at its volume, to 0.003 eV/Å, and found its force constants by perturbation theory, at 300 eV and Γ. They were interpolated to 4×4×4 wavevectors, with the long-ranged forces of the Born charges. A mode's diffusivity sums its couplings to the others by the heat flux, and we gave that sum's delta function a Gaussian's standard deviation of 0.44 meV, which is four spacings of the lower half of the modes. The modes have Bose–Einstein statistics, and the structure is frozen at every temperature. Anharmonicity, the long free paths of sound waves, any electrons' heat and a film's interfaces are left out.", "known_error": "It usually reads low, and it failed its check on changes. For about 35 chalcogenide glasses and films at room temperature, it gave a median of about 0.75 of the measured value, and 0.6 to 1.15 for eight in ten. Most bulk selenides read about 0.7, as did Ge₂Sb₂Te₅, the best-measured film, while one laboratory's films and two Te-rich glasses mostly read high. It followed the changes among bulk Ge–Ga–Se glasses, but among like tellurides it did worse than assuming none. Other temperatures are unchecked, and many such glasses soften or crystallise below 600 K.", "at_300_k_w_per_m_k": 0.171, "along_x_y_and_z_at_300_k_w_per_m_k": [0.161, 0.165, 0.188], "by_temperature_w_per_m_k": {"100 K": 0.152, "150 K": 0.163, "200 K": 0.167, "250 K": 0.17, "300 K": 0.171, "400 K": 0.172, "500 K": 0.173, "600 K": 0.173}}, "dielectric_response": {"method": "Perturbation theory in r²SCAN+rVV10 by our DFT code, on one shifted k-point, with the ions' part from the harmonic modes at Γ. One soft mode can dominate that part in a cell.", "known_error": "These weren't checked against measurements, and defect levels in a quenched cell's gap can inflate them. In 99 chalcogenide cells the electronic constant was a median 6% above that of a method in VASP, and the static one 9%. In this cell, the program warned that the k-points may be too few for this response.", "electronic_dielectric_constant": 11.4, "static_dielectric_constant": 15.1, "mean_born_charges_e": {"As": -0.12, "Ge": 1.96, "Se": -1.69}}, "run_times": ["r²SCAN+rVV10 relaxation, perturbation theory with a field and Allen–Feldman sums in our DFT code (103 atoms): 1,173 s on 16 vCPUs (AMD EPYC)."]}